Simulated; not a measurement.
{"formula": "NbB2", "space_group": "P6/mmm", "property": "core-level binding energy in X-ray photoemission", "of": {"line": "Nb 3d5/2"}, "method": {"name": "HSE06 without the valence electrons' spin–orbit coupling, with a core electron lifted to the Fermi level on one atom in a supercell of 81 atoms, and the valence electrons relaxed (ΔSCF)", "program": "dft", "known_error": "In our tests without moments, this calculation in HSE06 put 15 measured lines of elements past Ti too low by 0.4 to 2.8 eV, so only differences between one element's crystals should be set against measurements."}, "notes": ["The energies are the calculation's own, with no measured line to set their scale. In the supercell, the DFT code's search for a lower state of the electrons was off. Satellites, vibrations and surfaces are left out."], "structure": {"cell": {"a": 3.103, "c": 3.322}, "sites": [["Nb", "1a", 0, 0, 0], ["B", "2d", "1/3", "2/3", 0.5]], "relaxed_in": "r²SCAN", "starting_structure": "a calculated one from the Materials Project"}, "values": {"binding_energy_from_the_fermi_level_eV": 202.82, "counted_from": "the Fermi level"}, "ground_state": {"method": "r²SCAN", "program": "dft", "energy_above_hull_meV_per_atom": 2, "magnetic_order": "none"}, "notes_on_the_results": {"notes": ["The same calculation in plain r²SCAN gives 204.18 eV. Part of that difference is the core's own, and alike in all of the element's crystals."]}, "run_times": {"this_property": ["HSE06 single point (3 atoms, 12×12×12 k-mesh): 33 s on 16 vCPUs (AMD EPYC).", "HSE06 ΔSCF core-level binding energy from a ground state and a spin-polarised core-hole run (81 atoms, 4×4×4 k-mesh): 27 min on 32 vCPUs (Intel Xeon).", "r²SCAN single point (3 atoms, 12×12×12 k-mesh): 3 s on 4 vCPUs (AMD EPYC).", "r²SCAN ΔSCF core-level binding energy from a ground state and a spin-polarised core-hole run (81 atoms, 4×4×4 k-mesh): 84 s on 16 vCPUs (AMD EPYC).", "Together these used 15 vCPU-hours."]}}